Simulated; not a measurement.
{"formula": "C12H12I3N2Sb", "space_group": "P-1", "property": "electric field gradients and quadrupole couplings", "method": {"name": "r²SCAN+rVV10", "program": "dft", "known_error": "In our tests on 74 crystals, 83 quadrupole couplings of various elements lay typically 10% from the measured ones, and within 25% four times in five, though small ones can be far off."}, "notes": ["The gradients are for atoms at rest. Vzz is the tensor's principal value of largest size. A coupling is the size of eQVzz/h, for the isotope's tabulated quadrupole moment Q (Stone, IAEA, INDC(NDS)-0833, 2021). A site's number counts its element's sites in the structure's order.", "Spin–orbit coupling is left out, which can move the gradients at and beside Sb and I. In our tests it moved some heavy elements' by next to nothing, and Bi's in Bi₂Se₃ by over half.", "Our tests had no ²H, and no ¹⁴N in a molecule. Where water or a CH₃, NH₃ or NH₄ group turns, a measured coupling is an average, and can be far smaller.", "The remaining notes are on the crystal's structure and ground state.", "The gap in r²SCAN+rVV10 is typically 20 to 30% too narrow, by our tests.", "With spin–orbit coupling a gap in r²SCAN+rVV10 is usually too narrow, so it needn't be nearer the real one than the gap without."], "caution": "Some of these results are doubtful; see the notes after them.", "structure": {"cell": {"a": 9.054, "b": 9.932, "c": 10.985, "alpha": 63.76, "beta": 73.96, "gamma": 85.38}, "sites": [["N", "2i", 0.122, 0.1317, 0.1912], ["N", "2i", 0.2636, 0.2492, 0.7146], ["H", "2i", 0.028, 0.6964, 0.8542], ["H", "2i", 0.099, 0.4075, 0.7021], ["H", "2i", 0.153, 0.4934, 0.1253], ["H", "2i", 0.2861, 0.9738, 0.2324], ["H", "2i", 0.2762, 0.6025, 0.677], ["H", "2i", 0.3007, 0.4533, 0.3611], ["H", "2i", 0.3657, 0.7121, 0.3017], ["H", "2i", 0.4243, 0.5571, 0.1012], ["H", "2i", 0.4417, 0.1055, 0.7225], ["H", "2i", 0.4393, 0.3147, 0.3908], ["H", "2i", 0.4404, 0.5851, 0.867], ["H", "2i", 0.48, 0.1493, 0.2165], ["C", "2i", 0.0861, 0.2746, 0.1601], ["C", "2i", 0.1872, 0.3792, 0.1491], ["C", "2i", 0.2183, 0.3853, 0.7023], ["C", "2i", 0.2617, 0.09, 0.2088], ["C", "2i", 0.3177, 0.493, 0.6885], ["C", "2i", 0.3315, 0.3358, 0.1716], ["C", "2i", 0.3687, 0.1881, 0.1997], ["C", "2i", 0.4102, 0.2165, 0.7135], ["C", "2i", 0.4193, 0.4296, 0.3203], ["C", "2i", 0.4412, 0.4411, 0.1713], ["C", "2i", 0.4708, 0.4604, 0.6873], ["C", "2i", 0.4838, 0.6817, 0.2999], ["Sb", "2i", 0.0675, 0.0565, 0.7697], ["I", "2i", 0.0319, 0.7289, 0.4655], ["I", "2i", 0.1985, 0.8299, 0.0312], ["I", "2i", 0.2866, 0.9445, 0.6008]], "relaxed_in": "r²SCAN+rVV10", "starting_structure": "a measured one from the Crystallography Open Database"}, "values": {"sites": {"N1": {"Vzz_1e21_V_per_m2": -5.5, "asymmetry": 0.05, "isotope": "14N", "quadrupole_coupling_size_MHz": 2.72, "highest_NQR_line_MHz": 2.07}, "N2": {"Vzz_1e21_V_per_m2": -5.8, "asymmetry": 0.08, "isotope": "14N", "quadrupole_coupling_size_MHz": 2.87, "highest_NQR_line_MHz": 2.21}, "H1": {"Vzz_1e21_V_per_m2": 2.79, "asymmetry": 0.09, "isotope": "2H", "quadrupole_coupling_size_MHz": 0.193, "highest_NQR_line_MHz": 0.149}, "H2": {"Vzz_1e21_V_per_m2": 2.76, "asymmetry": 0.09, "isotope": "2H", "quadrupole_coupling_size_MHz": 0.191, "highest_NQR_line_MHz": 0.147}, "H3": {"Vzz_1e21_V_per_m2": 2.79, "asymmetry": 0.07, "isotope": "2H", "quadrupole_coupling_size_MHz": 0.193, "highest_NQR_line_MHz": 0.148}, "H4": {"Vzz_1e21_V_per_m2": 2.82, "asymmetry": 0.1, "isotope": "2H", "quadrupole_coupling_size_MHz": 0.195, "highest_NQR_line_MHz": 0.151}, "H5": {"Vzz_1e21_V_per_m2": 2.79, "asymmetry": 0.07, "isotope": "2H", "quadrupole_coupling_size_MHz": 0.193, "highest_NQR_line_MHz": 0.148}, "H6": {"Vzz_1e21_V_per_m2": 2.68, "asymmetry": 0.03, "isotope": "2H", "quadrupole_coupling_size_MHz": 0.185, "highest_NQR_line_MHz": 0.14}, "H7": {"Vzz_1e21_V_per_m2": 2.79, "asymmetry": 0.08, "isotope": "2H", "quadrupole_coupling_size_MHz": 0.193, "highest_NQR_line_MHz": 0.148}, "H8": {"Vzz_1e21_V_per_m2": 2.68, "asymmetry": 0.03, "isotope": "2H", "quadrupole_coupling_size_MHz": 0.185, "highest_NQR_line_MHz": 0.14}, "H9": {"Vzz_1e21_V_per_m2": 2.81, "asymmetry": 0.09, "isotope": "2H", "quadrupole_coupling_size_MHz": 0.194, "highest_NQR_line_MHz": 0.15}, "H10": {"Vzz_1e21_V_per_m2": 2.69, "asymmetry": 0.03, "isotope": "2H", "quadrupole_coupling_size_MHz": 0.186, "highest_NQR_line_MHz": 0.14}, "H11": {"Vzz_1e21_V_per_m2": 2.69, "asymmetry": 0.03, "isotope": "2H", "quadrupole_coupling_size_MHz": 0.186, "highest_NQR_line_MHz": 0.141}, "H12": {"Vzz_1e21_V_per_m2": 2.8, "asymmetry": 0.08, "isotope": "2H", "quadrupole_coupling_size_MHz": 0.194, "highest_NQR_line_MHz": 0.149}, "C1": {"Vzz_1e21_V_per_m2": 2.89, "asymmetry": 0.89}, "C2": {"Vzz_1e21_V_per_m2": 2.76, "asymmetry": 0.02}, "C3": {"Vzz_1e21_V_per_m2": 3.04, "asymmetry": 0.86}, "C4": {"Vzz_1e21_V_per_m2": 3.01, "asymmetry": 0.87}, "C5": {"Vzz_1e21_V_per_m2": 2.8, "asymmetry": 0.03}, "C6": {"Vzz_1e21_V_per_m2": 3.93, "asymmetry": 0.17}, "C7": {"Vzz_1e21_V_per_m2": 2.89, "asymmetry": 0.02}, "C8": {"Vzz_1e21_V_per_m2": 2.99, "asymmetry": 0.86}, "C9": {"Vzz_1e21_V_per_m2": -1.14, "asymmetry": 0.82}, "C10": {"Vzz_1e21_V_per_m2": -1.0, "asymmetry": 0.79}, "C11": {"Vzz_1e21_V_per_m2": 4.05, "asymmetry": 0.14}, "C12": {"Vzz_1e21_V_per_m2": 2.9, "asymmetry": 0.03}, "Sb": {"Vzz_1e21_V_per_m2": 18.2, "asymmetry": 0.34, "isotope": "121Sb", "quadrupole_coupling_size_MHz": 239, "highest_NQR_line_MHz": 70.2}, "I1": {"Vzz_1e21_V_per_m2": 58.7, "asymmetry": 0.07, "Vzz_axis": "towards a neighbouring Sb", "isotope": "127I", "quadrupole_coupling_size_MHz": 976, "highest_NQR_line_MHz": 292}, "I2": {"Vzz_1e21_V_per_m2": -18.0, "asymmetry": 0.4, "Vzz_axis": "at 34° to the line to its nearest atom, an H", "isotope": "127I", "quadrupole_coupling_size_MHz": 299, "highest_NQR_line_MHz": 87.1}, "I3": {"Vzz_1e21_V_per_m2": 59.3, "asymmetry": 0.09, "Vzz_axis": "towards a neighbouring Sb", "isotope": "127I", "quadrupole_coupling_size_MHz": 987, "highest_NQR_line_MHz": 295}}}, "ground_state": {"method": "r²SCAN+rVV10", "program": "dft", "energy_above_hull_meV_per_atom": 182, "magnetic_order": "none"}, "notes_on_the_results": {"notes": ["By Löwdin's projections, I1's p orbital along the axis of Vzz holds 1.49 electrons, and the two across it 1.93 each on average; I2's p orbital along the axis of Vzz holds 1.93 electrons, and the two across it 1.76 each on average; I3's p orbital along the axis of Vzz holds 1.48 electrons, and the two across it 1.93 each on average. These counts move charge from anions to cations, so they compare only between sites with like neighbours, and to about 0.03 electron. In our tests such counts followed large changes of a gradient, but not always those of about 10%.", "Where the asymmetry is near 1, Vzz's sign and axis say little.", "The remaining notes are on the crystal's structure and ground state.", "The ground state's band edges weren't searched for again with spin–orbit coupling, so its gap with that may be too wide."]}, "run_times": {"this_property": ["r²SCAN+rVV10 single point with electric field gradients (60 atoms, 48 k-points): 35 s on 16 vCPUs (AMD EPYC).", "r²SCAN+rVV10 single point (60 atoms, 48 k-points): 61 s on 16 vCPUs (AMD EPYC).", "Together these used 26 vCPU-minutes."]}}